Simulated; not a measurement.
{"material": "amorphous SiO₂/largely crystalline HfO₂ with an oxide layer of 75% Nb and 25% Th", "family": "dipole layers between amorphous silica and largely crystalline hafnia", "design": {"dopant": "Nb", "codopant": "Th", "share": 25}, "added_cations_1e14_per_cm2": {"Nb": 5.44, "Th": 1.81}, "method": "Learned potentials made this structure. NEP89 quenched the two films, and PET-MAD relaxed them, and then, with every mass set to 25 u, melted the middle of the stack at 5000 K, held it at 3200 K for 4.5 ps, cooled it to 1400 K in 9 ps and then to 100 K, and relaxed it. r²SCAN at 500 eV (PAW, Γ point, dipole correction) then relaxed it for up to 12 steps, towards 0.12 eV/Å. Atoms tagged 0 stayed where the potentials put them, and those tagged 2 moved as one body. The undoped stacks' and crystalline oxides' values were calculated beforehand in the DFT code, with the same PAW files. A threshold shift is the vacuum step of a blank, which is the same stack with a layer of HfO₂, less this stack's.", "check_against_measurements": "This method missed its check: for six elements, differences between mean shifts were 0.32 V off, where 0.25 was allowed and predicting no change gives 0.44. That supports a large change's direction, and not its size. The other quantities are unchecked. No measured shift was compared for Nb. No measured shift was compared for Th.", "limits": "There is no silicon channel, gate metal or fixed charge, and the layer was put at the interface by hand. The potentials have no explicit long-range electrostatics. PET-MAD's energies favour large dipoles more than r²SCAN's do, so it probably exaggerates differences between layers. The slab's free faces can set its gap. The melt's height is fixed by an assumed volume for each oxide, which the added thickness mostly repeats.", "note": "This is one small glass. Its step scatters from glass to glass by 0.6 to 1.2 V, depending on the layer, so only the mean of many is a prediction. A state's shares are as the DFT code divides it among the atoms, and another division would give other shares.", "zero_of_the_shifts": "The blank only adds HfO₂ to HfO₂, which should shift nothing, yet its vacuum step lies 0.26 ± 0.05 V from that of the stack with no layer, for an unknown cause. So the zero of these shifts is unsure by about that much, and those from the blank were mostly more negative than the measured ones. This layer's mean shift is negative from the blank and positive from the stack with no layer, so the calculation doesn't show which way it moves a threshold.", "threshold_shift_of_all_cells_V": {"mean": -0.131, "standard_error": 0.058, "cells": 126, "mean_from_the_stack_with_no_layer": 0.15}, "r2SCAN": {"vacuum_step_hafnia_less_silica_eV": -1.745, "slab_gap_eV": 3.628, "highest_filled_state_shares": {"O": 0.95, "Si": 0.01, "Hf": 0.03, "Th": 0.01, "Nb": 0.0}, "lowest_empty_state_shares": {"O": 0.35, "Si": 0.01, "Hf": 0.06, "Th": 0.01, "Nb": 0.58}, "threshold_shift_V": -0.199, "largest_force_left_eV_per_angstrom": 0.17, "dopants": {"Nb": {"effective_coordination_number": 4.55, "oxygen_bond_angstrom": 1.911, "share_of_its_oxygens_on_Si": 0.31, "share_of_its_oxygens_on_Hf": 0.54}, "Th": {"effective_coordination_number": 5.11, "oxygen_bond_angstrom": 2.29, "share_of_its_oxygens_on_Si": 0.25, "share_of_its_oxygens_on_Hf": 0.5}}, "Si_O_Si_bridges": 42, "oxygens_on_one_Si": 12, "O_O_bonds": 0}, "structure_from_the_learned_potentials": {"cell_angstrom": [10.5, 10.5, 30.0], "elements": "O O O O O Si Si O Si Si Si Si O O O O O O Si O O O Si O Si Si O Si Si O O O O O O Si O O O O Si O O O O Si Si Si O O O Si Si Si O O O O O O O Si O O O Si O O Si Si O O Hf Hf O Hf Hf O Hf O O O O O Hf O O O O Hf O O Hf Hf Hf Hf Hf O Hf O O Hf Hf O O O O O O O O Hf O O Hf O Hf O O O O O Hf O O Hf O O O O O Hf O O O O Hf O Hf O O O Hf O O Th Nb O O O O O O Nb O O O Th Nb O Nb Nb O O O Nb O O O O O", "tags": "111000101010110100111100010011000101110011101011010100111101110001110000212121122211121111122121111122212111222222222221211111122122211121121222111111111111111111111111111", "positions_angstrom": [[7.696, 0.326, 10.329], [1.62, 8.489, 10.324], [4.108, 8.929, 18.887], [3.056, 2.138, 5.385], [9.836, 2.84, 7.678], [6.588, 8.017, 8.634], [3.605, 6.336, 11.449], [6.633, 6.939, 7.43], [2.977, 8.248, 9.523], [5.746, 5.693, 6.942], [5.162, 3.614, 11.376], [9.728, 3.36, 6.123], [9.544, 1.366, 14.75], [1.591, 1.498, 14.922], [7.892, 8.933, 8.48], [0.366, 2.058, 12.523], [4.562, 0.267, 6.552], [6.863, 2.815, 7.618], [7.032, 7.218, 11.557], [0.551, 4.173, 10.877], [5.34, 3.066, 16.832], [6.504, 7.271, 10.039], [1.737, 2.535, 6.219], [1.404, 1.349, 7.295], [3.181, 6.99, 6.798], [0.177, 8.343, 10.987], [0.522, 5.616, 8.627], [4.098, 9.515, 7.419], [8.068, 0.737, 14.608], [0.386, 3.706, 14.596], [2.936, 9.624, 8.57], [5.341, 8.984, 8.308], [10.031, 4.957, 6.248], [7.849, 0.548, 13.006], [1.696, 6.51, 6.397], [10.34, 2.765, 11.162], [3.975, 7.779, 10.751], [6.447, 3.69, 12.332], [3.284, 7.019, 8.432], [5.412, 4.876, 8.304], [0.316, 2.167, 14.165], [0.213, 1.812, 9.874], [3.442, 6.433, 13.087], [1.871, 3.975, 6.987], [2.236, 5.926, 10.73], [6.883, 3.196, 6.023], [7.938, 4.332, 12.303], [0.742, 5.617, 10.234], [3.531, 8.483, 6.296], [8.796, 3.258, 11.426], [0.426, 2.668, 5.263], [6.904, 2.581, 16.589], [5.512, 3.273, 8.418], [0.095, 1.511, 8.25], [4.618, 5.108, 11.15], [10.248, 6.792, 10.746], [0.015, 8.764, 12.542], [8.095, 6.491, 17.053], [6.562, 4.777, 5.894], [2.522, 4.056, 17.02], [9.809, 9.382, 10.182], [8.691, 10.046, 9.289], [9.449, 0.382, 8.152], [4.343, 6.039, 6.218], [8.344, 2.953, 5.415], [7.235, 10.229, 11.775], [5.536, 2.901, 9.968], [6.09, 5.844, 14.968], [0.892, 5.282, 7.088], [4.426, 1.811, 6.176], [4.299, 2.592, 7.599], [5.72, 2.302, 5.328], [7.437, 1.619, 24.307], [0.324, 2.77, 20.584], [2.184, 0.475, 24.726], [3.981, 8.042, 20.716], [3.936, 1.626, 24.307], [0.578, 6.335, 13.312], [0.638, 8.259, 20.486], [2.181, 5.729, 24.734], [0.434, 2.879, 22.728], [9.184, 8.169, 24.676], [2.982, 1.102, 17.107], [0.39, 4.024, 18.921], [3.736, 2.872, 20.609], [5.689, 0.475, 24.73], [7.819, 3.917, 16.461], [2.335, 9.389, 21.098], [2.0, 1.661, 19.99], [9.136, 5.167, 19.239], [9.228, 8.962, 20.966], [0.432, 5.404, 22.92], [3.932, 6.879, 24.304], [2.029, 5.305, 19.131], [9.185, 9.536, 23.198], [5.901, 5.233, 19.638], [7.326, 8.267, 20.53], [7.188, 9.089, 18.733], [7.776, 8.552, 16.918], [0.09, 6.679, 19.263], [9.182, 5.727, 24.737], [0.433, 1.622, 24.307], [5.685, 9.54, 23.202], [4.566, 1.31, 19.667], [5.684, 5.731, 24.734], [7.434, 3.967, 19.128], [2.34, 6.828, 20.516], [2.043, 4.065, 21.054], [7.436, 0.154, 22.909], [5.683, 2.917, 24.682], [9.185, 2.914, 24.69], [2.183, 9.543, 23.198], [2.181, 8.17, 24.67], [0.433, 8.13, 22.717], [7.435, 6.876, 24.306], [0.433, 0.157, 22.912], [9.184, 4.286, 23.215], [7.443, 2.877, 22.728], [5.68, 8.171, 24.676], [0.441, 6.673, 15.86], [3.935, 8.131, 22.718], [9.427, 4.334, 21.023], [0.955, 8.208, 17.091], [3.608, 6.719, 15.627], [5.199, 6.415, 18.153], [2.61, 10.31, 15.091], [7.726, 6.422, 19.869], [7.439, 8.126, 22.72], [3.933, 5.403, 22.921], [8.548, 7.251, 14.565], [3.937, 0.157, 22.914], [5.684, 4.291, 23.212], [2.186, 2.916, 24.682], [7.275, 1.625, 17.837], [5.634, 3.694, 21.023], [3.901, 4.448, 19.33], [0.432, 6.878, 24.304], [0.938, 9.072, 15.106], [2.894, 0.161, 18.87], [9.183, 0.47, 24.728], [2.676, 0.137, 12.851], [7.436, 5.403, 22.92], [2.181, 4.29, 23.211], [3.936, 2.879, 22.725], [9.642, 8.841, 17.255], [7.137, 1.825, 19.993], [4.28, 0.874, 12.886], [7.863, 5.841, 11.67], [4.3, 1.091, 14.75], [9.24, 1.617, 20.313], [2.822, 9.149, 16.769], [2.416, 6.805, 17.842], [5.612, 10.398, 11.913], [3.583, 2.781, 16.214], [4.118, 2.565, 12.053], [8.417, 4.542, 13.826], [4.095, 9.049, 14.149], [1.908, 5.222, 14.8], [4.826, 7.389, 14.256], [7.001, 1.838, 15.157], [10.31, 7.727, 14.142], [7.793, 5.518, 15.394], [3.503, 3.623, 14.603], [1.21, 9.376, 18.881], [7.724, 8.666, 11.835], [4.212, 7.683, 17.28], [5.63, 8.203, 16.119], [7.846, 9.883, 15.417], [5.689, 9.367, 21.122], [5.494, 6.745, 20.868], [5.876, 7.238, 12.689]]}, "structure_after_r2SCAN": {"cell_angstrom": [10.5, 10.5, 30.0], "elements": "O O O O O Si Si O Si Si Si Si O O O O O O Si O O O Si O Si Si O Si Si O O O O O O Si O O O O Si O O O O Si Si Si O O O Si Si Si O O O O O O O Si O O O Si O O Si Si O O Hf Hf O Hf Hf O Hf O O O O O Hf O O O O Hf O O Hf Hf Hf Hf Hf O Hf O O Hf Hf O O O O O O O O Hf O O Hf O Hf O O O O O Hf O O Hf O O O O O Hf O O O O Hf O Hf O O O Hf O O Th Nb O O O O O O Nb O O O Th Nb O Nb Nb O O O Nb O O O O O", "tags": "111000101010110100111100010011000101110011101011010100111101110001110000212121122211121111122121111122212111222222222221211111122122211121121222111111111111111111111111111", "positions_angstrom": [[7.791, 0.234, 10.367], [1.72, 8.482, 10.459], [4.375, 8.683, 18.777], [3.056, 2.138, 5.385], [9.836, 2.84, 7.678], [6.588, 8.017, 8.634], [3.654, 6.251, 11.397], [6.633, 6.939, 7.43], [3.005, 8.238, 9.539], [5.746, 5.693, 6.942], [5.162, 3.488, 11.352], [9.728, 3.36, 6.123], [9.74, 1.2, 14.737], [1.816, 1.422, 14.859], [7.892, 8.933, 8.48], [0.469, 2.047, 12.518], [4.562, 0.267, 6.552], [6.863, 2.815, 7.618], [7.148, 7.042, 11.476], [0.479, 4.171, 10.896], [5.422, 2.569, 16.67], [6.536, 7.2, 10.003], [1.737, 2.535, 6.219], [1.404, 1.349, 7.295], [3.181, 6.99, 6.798], [0.234, 8.334, 11.046], [0.522, 5.616, 8.627], [4.098, 9.515, 7.419], [8.418, 0.299, 14.578], [0.481, 3.594, 14.68], [2.936, 9.624, 8.57], [5.341, 8.984, 8.308], [10.031, 4.957, 6.248], [8.065, 0.311, 12.996], [1.696, 6.51, 6.397], [10.387, 2.699, 11.149], [4.041, 7.695, 10.718], [6.453, 3.55, 12.307], [3.284, 7.019, 8.432], [5.412, 4.876, 8.304], [0.475, 2.073, 14.17], [0.307, 1.784, 9.859], [3.547, 6.34, 13.032], [1.871, 3.975, 6.987], [2.263, 5.849, 10.709], [6.883, 3.196, 6.023], [7.963, 4.13, 12.179], [0.749, 5.595, 10.233], [3.531, 8.483, 6.296], [8.793, 3.03, 11.323], [0.426, 2.668, 5.263], [6.972, 2.009, 16.595], [5.512, 3.273, 8.418], [0.095, 1.511, 8.25], [4.623, 4.981, 11.109], [10.302, 6.794, 10.766], [-0.012, 8.732, 12.601], [8.481, 5.862, 17.15], [6.562, 4.777, 5.894], [2.68, 3.878, 16.924], [9.922, 9.33, 10.121], [8.756, 9.995, 9.286], [9.449, 0.382, 8.152], [4.343, 6.039, 6.218], [8.344, 2.953, 5.415], [7.373, 10.048, 11.778], [5.578, 2.826, 9.939], [6.301, 5.489, 14.971], [0.892, 5.282, 7.088], [4.426, 1.811, 6.176], [4.299, 2.592, 7.599], [5.72, 2.302, 5.328], [7.675, 1.322, 24.191], [0.512, 2.535, 20.465], [2.422, 0.178, 24.61], [4.207, 7.808, 20.605], [4.174, 1.329, 24.191], [0.632, 6.341, 13.311], [0.867, 7.993, 20.384], [2.419, 5.432, 24.618], [0.672, 2.582, 22.612], [9.422, 7.872, 24.56], [3.089, 0.844, 16.975], [0.593, 3.794, 18.804], [3.941, 2.612, 20.489], [5.927, 0.178, 24.614], [7.881, 3.325, 16.272], [2.577, 9.132, 21.001], [2.233, 1.444, 19.848], [9.33, 4.939, 18.982], [9.448, 8.664, 20.841], [0.67, 5.107, 22.804], [4.17, 6.582, 24.188], [2.246, 5.053, 19.03], [9.423, 9.24, 23.082], [6.14, 4.96, 19.522], [7.553, 7.94, 20.392], [7.34, 8.41, 18.49], [8.141, 7.964, 16.737], [0.36, 6.423, 19.142], [9.42, 5.43, 24.621], [0.672, 1.325, 24.191], [5.924, 9.243, 23.086], [4.767, 1.035, 19.607], [5.922, 5.434, 24.618], [7.651, 3.694, 18.969], [2.583, 6.578, 20.421], [2.263, 3.813, 20.94], [7.675, -0.143, 22.793], [5.922, 2.62, 24.566], [9.423, 2.617, 24.574], [2.421, 9.246, 23.082], [2.419, 7.873, 24.554], [0.671, 7.833, 22.601], [7.673, 6.579, 24.19], [0.671, -0.14, 22.796], [9.422, 3.989, 23.099], [7.682, 2.58, 22.612], [5.918, 7.874, 24.56], [0.686, 6.52, 15.828], [4.173, 7.834, 22.602], [9.598, 3.976, 20.902], [1.25, 7.98, 17.078], [3.836, 6.493, 15.557], [5.465, 6.084, 17.973], [2.77, 10.126, 15.058], [7.999, 6.049, 19.933], [7.677, 7.829, 22.604], [4.171, 5.106, 22.805], [8.71, 6.827, 14.803], [4.176, -0.14, 22.798], [5.922, 3.994, 23.096], [2.424, 2.62, 24.566], [7.338, 1.24, 17.954], [5.872, 3.442, 20.925], [4.132, 4.18, 19.22], [0.67, 6.581, 24.188], [1.092, 8.946, 15.127], [3.146, -0.049, 18.771], [9.421, 0.173, 24.612], [2.764, -0.112, 12.82], [7.674, 5.106, 22.804], [2.419, 3.993, 23.095], [4.174, 2.582, 22.609], [9.87, 8.463, 17.329], [7.428, 1.668, 20.085], [4.343, 0.692, 12.768], [7.938, 5.63, 11.522], [4.432, 0.935, 14.599], [9.536, 1.265, 20.223], [3.107, 8.896, 16.662], [2.725, 6.588, 17.788], [5.758, 10.208, 11.929], [3.63, 2.567, 16.048], [4.121, 2.402, 11.973], [8.542, 4.275, 13.676], [4.27, 8.861, 14.12], [2.047, 5.127, 14.674], [5.018, 7.218, 14.218], [7.177, 1.001, 15.348], [10.342, 7.675, 14.221], [7.956, 4.99, 15.35], [3.606, 3.502, 14.476], [1.478, 9.14, 18.81], [7.861, 8.477, 11.778], [4.512, 7.444, 17.215], [5.92, 7.934, 15.958], [8.599, 9.295, 15.115], [5.957, 9.102, 21.001], [5.714, 6.502, 20.701], [6.05, 7.002, 12.658]]}, "run_times": ["melt and quench of 2 cells with the learned potential PET-MAD, 64 runs (171 atoms): 2,318 to 5,538 s each on 4 vCPUs (AMD EPYC, Intel Xeon).", "r²SCAN relaxation, 128 runs (171 atoms): 137 to 704 s each on 16 vCPUs (AMD EPYC, Intel Xeon).", "HSE06 single point, 4 runs (171 atoms): 494 to 1,164 s each on 16 vCPUs (AMD EPYC, Intel Xeon)."]}